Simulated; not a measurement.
{"formula": "Cr3Ni2N", "space_group": "P4_132", "property": "relaxed structure and formation energy", "method": {"name": "r²SCAN", "program": "dft", "known_error": "On magnetic metals in our tests, it missed measured formation enthalpies by 0.08 eV per atom and volumes by 2% on average. Its competing phases and elements may have used any of our builds. Put on one zero, their energies agreed within 0.13 meV per atom in nine of ten, but about one magnetic run in fifty ended in another state."}, "notes": ["A learned potential took the relaxation's first steps, and DFT finished it. No distortion of lower symmetry was looked for, except any that an order of spins or orbitals brings, so the crystal may be unstable against one.", "The hull is built from a list of measured and predicted phases of these elements, in the same method. Most of those were relaxed by a learned potential and then loosely by DFT, which in a few left the potential's cell as it was.", "In our tests the cohesive energies of 22 transition metals missed by 0.4 eV per atom on average, and a compound carries its elements' errors in proportion.", "The states at the Fermi level are averaged over about 0.1 eV.", "Our list of phases has no other structure of this formula, so none was compared.", "r²SCAN can give a metal moments that are too large, or that the real one lacks, and can choose the wrong order.", "r²SCAN puts the magnetic metals Cr, Fe and Co too low in energy beside many of their compounds, so this crystal's energy above the hull may be too high."], "caution": "Some of these results are doubtful; see the notes after them.", "values": {"formation_energy_eV_per_atom": -0.221, "energy_above_hull_meV_per_atom": 67, "cohesive_energy_eV_per_atom": 4.31, "band_gap_eV": 0.0, "states_at_fermi_level_per_eV_per_atom": 0.66, "unenhanced_sommerfeld_coefficient_mJ_per_K2_per_mol_of_atoms": 1.56, "density_g_per_cm3": 7.38, "volume_Å3_per_atom": 10.78, "magnetic_order": "antiferromagnetic", "kind_of_order_is_decided_in_this_method": true, "net_moment_μB_per_formula_unit": 0.0, "dimensions_of_bonding": 3, "is_polar": false, "nearest_neighbours_Å": {"Cr–N": 1.99, "Ni–Ni": 2.36}, "neighbours": {"Cr": "2 N at 1.99 Å (158° apart), 6 Cr (2 at 2.62 and 4 at 2.70 Å) and 6 Ni (2 at 2.63, 2 at 2.64 and 2 at 2.72 Å)", "Ni": "3 Ni at 2.36 Å and 9 Cr (3 at 2.63, 3 at 2.64 and 3 at 2.72 Å)", "N": "6 Cr at 1.99 Å"}, "lowest_mixture_of_other_formulas": [{"formula": "CrN", "space_group": "Fm-3m", "share_of_atoms": 0.333, "formation_energy_eV_per_atom": -0.862, "structure_is_from": "the Materials Project"}, {"formula": "Cr", "share_of_atoms": 0.333}, {"formula": "Ni", "share_of_atoms": 0.333}], "energy_above_that_mixture_meV_per_atom": 67}, "structure": {"cell": {"a": 6.371}, "sites": [["Cr", "12d", 0.125, 0.2072, 0.4572], ["Ni", "8c", 0.07, 0.07, 0.07], ["N", "4a", 0.375, 0.375, 0.375]], "relaxed_in": "r²SCAN", "before_relaxation": {"source": "a calculated one from the Alexandria database", "space_group": "P4_132", "cell": {"a": 6.243}, "sites": [["Cr", "12d", 0.125, 0.2019, 0.4519], ["Ni", "8c", 0.0652, 0.0652, 0.0652], ["N", "4a", 0.375, 0.375, 0.375]]}}, "notes_on_the_results": {"notes": ["The formation energy is relative to antiferromagnetic bcc Cr, ferromagnetic fcc Ni and N₂ molecules.", "The relaxed crystal is itself among the listed phases, one built by analogy with a form of Mo₃Ni₂N.", "A non-collinear magnetic order, of which none was calculated, is likely to be lower.", "In its magnetic order, a distortion shifts atoms by up to 0.07 Å, which is averaged out in the structure that is given. Before that averaging, 1/3 of Cr has 2 N at 2.01 Å and 2/3 has 2 N at 1.97 and 1.99 Å."]}, "run_times": {"relaxation_and_ground_state": ["The learned potential PET-OMat, first guess at the structure, which DFT may not use (24 atoms): 8 s on 4 vCPUs (Intel Xeon).", "r²SCAN single point, 6 runs (24 atoms): from 21 s (128 k-points, light settings) to 76 s (128 k-points, spin-polarised, light settings) on 4 vCPUs (Intel Xeon), summing to 5.5 min.", "r²SCAN single point, 50 runs: from 12 s (24 atoms, 128 k-points, spin-polarised, light settings) to 4.9 min (48 atoms, 160 k-points, spin-polarised) on 16 vCPUs, summing to 56 min.", "r²SCAN relaxation, 11 runs: from 24 s (24 atoms, 256 k-points, 6 steps) to 7.2 min (48 atoms, 72 k-points, spin-polarised, 9 steps) on 16 vCPUs, summing to 29 min.", "r²SCAN single point, 2 runs (spin-polarised): 3.3 min (24 atoms, 32 k-points) and 3.6 min (48 atoms, 64 k-points, light settings) on 16 vCPUs.", "r²SCAN single point, with its SCF unconverged (24 atoms, 32 k-points, spin-polarised): 3.5 min on 4 vCPUs (AMD EPYC).", "r²SCAN single point with band energies (48 atoms, 250 k-points, bands at 110 k-points, spin-polarised): 7.8 min on 16 vCPUs (Intel Xeon).", "Together these used 27 vCPU-hours."]}}